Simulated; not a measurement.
{"formula": "MgFe2O4", "space_group": "Imma", "property": "the elastic constants, and the bulk, shear and Young's moduli", "method": {"name": "small strains, starting from the crystal as relaxed in revPBE+D3", "program": "our DFT code", "run_in": "revPBE+D3", "as_run": ["Our DFT code strained the relaxed crystal, in revPBE+D3."], "by_quantity": ["elastic constant C₁₁, elastic constant C₁₂, elastic constant C₁₃, elastic constant C₃₃, elastic constant C₄₄, elastic constant C₆₆: revPBE+D3; in the model cell's axes, which needn't be the real crystal's"], "in_general": "The cell is strained slightly along each independent direction, its atoms are relaxed, and the elastic constants are read from the stresses, in the ground state's own method and magnetic order. The moduli are Hill's means for a dense polycrystal at 0 K. They say how a perfect crystal gives at first, and nothing of when it yields or breaks. Our DFT code, VASP or ABINIT gives the forces and stresses, and our own scripts fit the constants to them. Outside our DFT code they also relax the atoms, and they correct VASP's stress for its cutoff.", "caveats": ["The ground state's runs didn't search the filling of the open d or f shell, so a state of lower energy, perhaps with a gap, may have been missed.", "The real crystal is a cubic spinel that is mostly inverse, with Mg and Fe mixed on the octahedral sites. This is an ordered model of the wholly inverse one, in Imma, whose a and b axes lie at 45° to the cube's."]}, "notes": ["Our DFT code strained the relaxed crystal, in revPBE+D3."], "caution": "Some of these results are doubtful; see the notes after them.", "structure": {"cell": {"a": 5.881, "b": 5.963, "c": 8.306}, "sites": [["Mg", "4a", 0, 0, 0], ["Fe", "4c", 0.25, 0.25, 0.25], ["Fe", "4e", 0, 0.25, 0.6216], ["O", "8h", 0, 0.0108, 0.2508], ["O", "8i", 0.2417, 0.25, 0.0136]], "relaxed_in": "revPBE+D3", "starting_structure": "a guess, made by putting its elements into the structure of NiFe2O4 from the Materials Project"}, "values": {"bulk_modulus_in_GPa": 160, "shear_modulus_in_GPa": 71, "Young's_modulus_in_GPa": 185}, "notes_on_the_results": {"notes": ["Elastic constants in GPa (atoms relaxed under strains of about 2%, x along a and y in the plane of a and b): C₁₁ = 253, C₁₂ = 97.9, C₁₃ = 111, C₂₂ = 270, C₂₃ = 137, C₃₃ = 231, C₄₄ = 87.0, C₅₅ = 85.0, C₆₆ = 53.7.", "A polycrystal, by Hill's mean: bulk modulus 160 GPa, shear modulus 70.6 GPa, Young's modulus 185 GPa, Poisson's ratio 0.31."], "on_the_method": {"caveats": ["D3's coefficients change steeply with this crystal's size, which may have given it a false cell, energy, modulus or magnetic order."]}}, "run_times": {"this_calculation": ["Our DFT code, revPBE+D3 relaxation in a fixed cell for the elastic constants, 7 runs (14 atoms, 12×12×12 k-mesh, spin-polarised): from 2.4 min (3 steps) to 12 min (5 steps) on 16 vCPUs, summing to 50 min."]}}